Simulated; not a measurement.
{"material": "amorphous Y₀.₇Hf₀.₃O₁.₆₅ on InGaAs₂", "family": "amorphous insulators on silicon, germanium and other cubic channels", "design": {"channel": "InGaAs2", "host": "Y", "guest": "Hf", "share": 0.3, "nitrogen": 0}, "what": "one cell of amorphous Y₀.₇Hf₀.₃O₁.₆₅", "formula": "Hf11Y26O61", "method": "Quenched from the melt with the learned potential PET-MAD, which also gave the vibrations, and relaxed with its cell in r²SCAN (our DFT code). The gap with vibrations is from one snapshot, so its difference from the gap at rest is noisy. A gap is at Γ. It passes over one filled level for every 20 anions, and up to as many empty ones that are spread over fewer than ten atoms. The optical permittivity is from r²SCAN in VASP.", "check_against_measurements": {"summary": "This method failed its check, against internal photoemission from one group on 12 channels and photoemission from seven groups on silicon. Between channels, a change in the insulator's conduction edge over the channel's valence edge was 0.68 eV off (root mean square), where 0.5 was allowed and predicting no change gives 0.70. A change of insulator was 0.69 eV off for electrons, against 0.64, and 0.87 for holes, against 0.92. Without silica, both were about twice as far off as predicting no change. Against internal photoemission, the conduction edges of insulators other than silica lay 0.5 eV too low on silicon, on average, and 0.5 eV too high on germanium. Barriers for holes were 0.7 eV too high on average, and Al₂O₃'s and HfO₂'s on silicon 0.9 to 2.3 eV too high. Nine of the alloy channels weren't compared, SiGe among them. The channel's gap, which the barrier for electrons subtracts, is unchecked, as are the density, the permittivity and the bonds.", "properties": {}}, "caveats": ["By our own rule, a cell is partly crystallised if its cations' strongest Bragg peak is over half a perfect crystal's. Glassy ones have 0.15 to 0.4 of it, and some lie between.", "The hybrid's gaps of these glasses can miss those of real films by about 2 eV either way. Silica's is 9.9 eV against a measured 8.9 (Afanas'ev and Stesmans, 2000)."], "quench_ps": 14.1, "partly_crystallised": false, "density_g_cm3": 6.269, "optical_permittivity_zz": 3.928, "gap_ev": {"r2scan": 3.876, "hse06": 4.86, "dielectric_dependent_pbe0": 5.643, "dielectric_dependent_pbe0_with_vibrations": 5.39}, "cations": {"Hf": {"anions_around": 6.0, "median_bond_angstrom": 2.068}, "Y": {"anions_around": 6.615, "median_bond_angstrom": 2.316}}, "largest_force_left_ev_angstrom": 0.032, "structure_from_learned_potential": {"lattice_angstrom": [[11.249, 0.0, 0.0], [0.0, 11.249, 0.0], [0.0, 0.0, 11.249]], "sites_fractional": [["Hf", 0.7652, 0.5641, 0.4644], ["Hf", 0.2293, 0.7068, 0.8664], ["Hf", 0.9465, 0.3877, 0.7235], ["Y", 0.0994, 0.065, 0.6562], ["Y", 0.2275, 0.5113, 0.1862], ["O", 0.522, 0.7966, 0.111], ["O", 0.9288, 0.0291, 0.5535], ["Y", 0.9624, 0.3411, 0.1997], ["O", 0.7288, 0.9734, 0.373], ["O", 0.5404, 0.2374, 0.2727], ["O", 0.1698, 0.553, 0.9909], ["O", 0.779, 0.8486, 0.6241], ["O", 0.2496, 0.2955, 0.5672], ["Hf", 0.3907, 0.2659, 0.1856], ["O", 0.0408, 0.6972, 0.8237], ["O", 0.1529, 0.0987, 0.463], ["O", 0.5984, 0.4066, 0.7893], ["O", 0.4475, 0.4852, 0.602], ["Y", 0.6814, 0.3644, 0.244], ["O", 0.5021, 0.7808, 0.7253], ["Y", 0.8192, 0.6373, 0.186], ["O", 0.5024, 0.7259, 0.4198], ["Hf", 0.9861, 0.8535, 0.9208], ["O", 0.6272, 0.4526, 0.4241], ["Y", 0.2223, 0.3375, 0.9439], ["O", 0.2386, 0.9253, 0.1901], ["Y", 0.8772, 0.8642, 0.4506], ["Y", 0.8508, 0.6933, 0.7155], ["O", 0.8619, 0.4933, 0.3255], ["O", 0.3211, 0.3782, 0.3192], ["O", 0.3781, 0.4114, 0.0771], ["O", 0.371, 0.1503, 0.0525], ["O", 0.9578, 0.7016, 0.0534], ["O", 0.7475, 0.0606, 0.8786], ["O", 0.3058, 0.0528, 0.6593], ["Y", 0.8987, 0.2147, 0.4849], ["Y", 0.6302, 0.3626, 0.6057], ["O", 0.507, 0.9498, 0.9207], ["O", 0.9887, 0.9855, 0.7999], ["O", 0.7445, 0.7181, 0.3775], ["Y", 0.7639, 0.0303, 0.6869], ["O", 0.293, 0.8702, 0.8209], ["O", 0.766, 0.8234, 0.1585], ["O", 0.1608, 0.8175, 0.9977], ["Y", 0.6764, 0.8707, 0.9911], ["Y", 0.5815, 0.143, 0.969], ["Y", 0.5996, 0.796, 0.5663], ["Y", 0.9331, 0.1571, 0.908], ["O", 0.6825, 0.6132, 0.6251], ["O", 0.8765, 0.4696, 0.0661], ["Hf", 0.9936, 0.5555, 0.9512], ["O", 0.6282, 0.5899, 0.9317], ["O", 0.3155, 0.3503, 0.7769], ["O", 0.649, 0.5484, 0.191], ["O", 0.0798, 0.62, 0.2658], ["O", 0.1524, 0.3164, 0.1432], ["Y", 0.4955, 0.5954, 0.0845], ["Y", 0.3634, 0.8765, 0.0316], ["Y", 0.2843, 0.9826, 0.3648], ["O", 0.3811, 0.6862, 0.9533], ["O", 0.1356, 0.1599, 0.9263], ["O", 0.4866, 0.137, 0.7934], ["O", 0.2408, 0.545, 0.4731], ["O", 0.3716, 0.6154, 0.2327], ["Hf", 0.4407, 0.9529, 0.7537], ["Y", 0.5996, 0.8383, 0.2818], ["Y", 0.5891, 0.1065, 0.4336], ["Y", 0.0796, 0.8021, 0.1801], ["O", 0.8218, 0.2291, 0.302], ["O", 0.2743, 0.1519, 0.2751], ["O", 0.9946, 0.2236, 0.6768], ["O", 0.8196, 0.3015, 0.8318], ["O", 0.7272, 0.1862, 0.565], ["O", 0.4916, 0.2369, 0.5458], ["O", 0.6522, 0.3202, 0.0429], ["O", 0.8394, 0.4137, 0.5715], ["O", 0.9217, 0.6659, 0.5263], ["Y", 0.147, 0.1032, 0.1046], ["Hf", 0.2044, 0.2632, 0.4032], ["Hf", 0.7171, 0.43, 0.9176], ["Y", 0.0474, 0.54, 0.4463], ["O", 0.665, 0.0323, 0.1072], ["O", 0.4699, 0.9745, 0.3608], ["O", 0.8608, 0.5292, 0.823], ["O", 0.0791, 0.4791, 0.6402], ["O", 0.2989, 0.6054, 0.7416], ["O", 0.9869, 0.915, 0.3036], ["Y", 0.8358, 0.0266, 0.1985], ["Hf", 0.263, 0.4705, 0.6347], ["O", 0.9825, 0.9598, 0.062], ["Hf", 0.3807, 0.2143, 0.6768], ["O", 0.8213, 0.806, 0.8732], ["Y", 0.5024, 0.5904, 0.7715], ["Y", 0.4347, 0.5482, 0.4078], ["O", 0.5698, 0.985, 0.6171], ["O", 0.0433, 0.3892, 0.8799], ["O", 0.0465, 0.3392, 0.3873], ["O", 0.9492, 0.1773, 0.1033]]}, "structure_after_r2scan": {"lattice_angstrom": [[11.076, 0.09, -0.225], [0.09, 10.984, 0.132], [-0.225, 0.132, 11.439]], "sites_fractional": [["Hf", 0.7337, 0.5848, 0.4444], ["Hf", 0.2258, 0.7448, 0.8406], ["Hf", 0.9493, 0.385, 0.7143], ["Y", 0.1231, 0.0588, 0.6829], ["Y", 0.2188, 0.5014, 0.2036], ["O", 0.5204, 0.7887, 0.1111], ["O", 0.9449, 0.0146, 0.5656], ["Y", 0.9654, 0.336, 0.2028], ["O", 0.7335, 0.9796, 0.3667], ["O", 0.543, 0.2217, 0.2767], ["O", 0.1642, 0.531, 0.0128], ["O", 0.765, 0.8498, 0.6059], ["O", 0.2595, 0.3148, 0.5793], ["Hf", 0.3841, 0.2495, 0.1972], ["O", 0.0392, 0.7042, 0.8221], ["O", 0.1744, 0.0832, 0.4895], ["O", 0.5804, 0.4005, 0.7808], ["O", 0.436, 0.4979, 0.601], ["Y", 0.6819, 0.3599, 0.2474], ["O", 0.4891, 0.7927, 0.7215], ["Y", 0.8289, 0.6295, 0.1765], ["O", 0.5665, 0.6835, 0.4131], ["Hf", 0.973, 0.8557, 0.9197], ["O", 0.6233, 0.4367, 0.4208], ["Y", 0.2238, 0.3394, 0.9499], ["O", 0.2409, 0.9107, 0.2008], ["Y", 0.8852, 0.8664, 0.4486], ["Y", 0.8465, 0.6887, 0.7011], ["O", 0.848, 0.4829, 0.3226], ["O", 0.3279, 0.3664, 0.3305], ["O", 0.3848, 0.398, 0.0886], ["O", 0.3634, 0.1226, 0.0721], ["O", 0.9584, 0.703, 0.0389], ["O", 0.748, 0.0545, 0.9037], ["O", 0.3175, 0.1119, 0.6907], ["Y", 0.911, 0.198, 0.4856], ["Y", 0.6607, 0.3616, 0.6094], ["O", 0.4916, 0.9527, 0.9203], ["O", 0.9739, 0.9992, 0.8052], ["O", 0.7763, 0.7266, 0.3403], ["Y", 0.7803, 0.0185, 0.701], ["O", 0.2587, 0.9013, 0.7621], ["O", 0.7765, 0.8236, 0.1377], ["O", 0.1656, 0.8383, 0.9849], ["Y", 0.6682, 0.863, 0.981], ["Y", 0.5813, 0.1415, 0.9843], ["Y", 0.5778, 0.8101, 0.5632], ["Y", 0.9309, 0.1667, 0.9119], ["O", 0.6818, 0.6071, 0.6168], ["O", 0.8824, 0.4652, 0.0586], ["Hf", 0.996, 0.5507, 0.9469], ["O", 0.6175, 0.5848, 0.9284], ["O", 0.3164, 0.3953, 0.791], ["O", 0.647, 0.5469, 0.1858], ["O", 0.0529, 0.608, 0.2553], ["O", 0.1638, 0.2999, 0.1494], ["Y", 0.4839, 0.5899, 0.0818], ["Y", 0.3634, 0.8879, 0.0476], ["Y", 0.2792, 0.9597, 0.3785], ["O", 0.3726, 0.699, 0.9378], ["O", 0.1362, 0.1549, 0.931], ["O", 0.5056, 0.1562, 0.8065], ["O", 0.2235, 0.5506, 0.4574], ["O", 0.3663, 0.6124, 0.2346], ["Hf", 0.4391, 0.9817, 0.7524], ["Y", 0.6189, 0.8397, 0.2706], ["Y", 0.5873, 0.1046, 0.4504], ["Y", 0.0756, 0.8012, 0.1749], ["O", 0.8324, 0.2214, 0.2972], ["O", 0.2828, 0.1347, 0.2992], ["O", 0.0114, 0.2269, 0.6671], ["O", 0.8067, 0.2983, 0.8011], ["O", 0.74, 0.1743, 0.5652], ["O", 0.5043, 0.2507, 0.5546], ["O", 0.6681, 0.3162, 0.0374], ["O", 0.8504, 0.4109, 0.5574], ["O", 0.9079, 0.6675, 0.519], ["Y", 0.1453, 0.095, 0.1077], ["Hf", 0.2186, 0.2508, 0.4263], ["Hf", 0.7116, 0.4275, 0.9052], ["Y", 0.0184, 0.5276, 0.4419], ["O", 0.644, 0.0157, 0.1225], ["O", 0.4734, 0.9345, 0.4085], ["O", 0.8543, 0.5275, 0.8191], ["O", 0.0674, 0.4987, 0.6406], ["O", 0.2845, 0.6399, 0.7183], ["O", 0.9976, 0.9199, 0.3021], ["Y", 0.8345, 0.0277, 0.1914], ["Hf", 0.2485, 0.4953, 0.6256], ["O", 0.9821, 0.9575, 0.0623], ["Hf", 0.4102, 0.2687, 0.6982], ["O", 0.8081, 0.8147, 0.8497], ["Y", 0.4833, 0.5959, 0.7709], ["Y", 0.4352, 0.5296, 0.4084], ["O", 0.5704, 1.0, 0.6321], ["O", 0.0383, 0.3791, 0.8768], ["O", 0.0574, 0.324, 0.3885], ["O", 0.9495, 0.1777, 0.1015]]}, "run_times": ["r²SCAN and HSE06 on the channel's crystal in our DFT code (8 atoms): 279 s on 16 vCPUs (AMD EPYC).", "melt, quench and vibrations of the glass with PET-MAD, 6 runs (98 atoms): 1,055 to 2,148 s each on 4 vCPUs (AMD EPYC, Intel Xeon).", "r²SCAN relaxation of the glass in our DFT code, 6 runs (98 atoms): 150 to 453 s each on 16 vCPUs (AMD EPYC, Intel Xeon).", "levels of the glass in our DFT code, once with HSE06 and twice with dielectric-dependent PBE0, 6 runs (98 atoms): 297 to 705 s each on 16 vCPUs (AMD EPYC, Intel Xeon).", "melt and quench of the insulator on the channel with PET-MAD, 10 runs (235 atoms): 661 to 1,618 s each on 16 vCPUs (AMD EPYC, Intel Xeon).", "r²SCAN relaxation of the stack in our DFT code, 10 runs (235 atoms): 363 to 950 s each on 16 vCPUs (AMD EPYC, Intel Xeon)."]}